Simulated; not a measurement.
{"formula": "TiV3O9", "space_group": "C2/c", "property": "relaxed structure and formation energy", "method": {"name": "r²SCAN", "program": "dft", "known_error": "On oxides and halides in our tests, it missed measured formation enthalpies by 0.07 eV per atom and volumes by 1% on average. Its competing phases and elements may have used any of our builds. Put on one zero, their energies agreed within 0.13 meV per atom in nine of ten, but about one magnetic run in fifty ended in another state."}, "notes": ["A learned potential took the relaxation's first steps, and DFT finished it. No distortion of lower symmetry was looked for, except any that an order of spins or orbitals brings, so the crystal may be unstable against one.", "The hull is built from a list of measured and predicted phases of these elements, in the same method. Most of those were relaxed by a learned potential and then loosely by DFT, which in a few left the potential's cell as it was.", "In our tests the cohesive energies of 22 transition metals missed by 0.4 eV per atom on average, and a compound carries its elements' errors in proportion.", "The states at the Fermi level are averaged over about 0.1 eV.", "A label such as V1 counts that element's sites, in the structure's order.", "The formation energy is relative to ω-Ti (lower in r²SCAN than its usual form), bcc V and O₂ molecules.", "Our list of phases has no other structure of this formula, so none was compared.", "Without a U, r²SCAN can turn an insulating oxide or halide with moments into a metal.", "r²SCAN can give a metal moments that are too large, or that the real one lacks, and can choose the wrong order."], "values": {"formation_energy_eV_per_atom": -2.685, "energy_above_hull_meV_per_atom": 40, "cohesive_energy_eV_per_atom": 6.09, "band_gap_eV": 0.0, "states_at_fermi_level_per_eV_per_atom": 0.17, "unenhanced_sommerfeld_coefficient_mJ_per_K2_per_mol_of_atoms": 0.39, "density_g_per_cm3": 2.86, "volume_Å3_per_atom": 15.4, "magnetic_order": "ferromagnetic", "kind_of_order_is_decided_in_this_method": true, "net_moment_μB_per_formula_unit": 1.0, "dimensions_of_bonding": 3, "is_polar": false, "nearest_neighbours_Å": {"V–O": 1.69, "Ti–O": 1.94}, "neighbours": {"Ti": "6 O (2 at 1.94, 2 at 1.96 and 2 at 1.97 Å) [TiO₆ octahedron]", "V1 and V2": "4 O at 1.69 to 1.79 Å [VO₄ tetrahedron, angles 103 to 113°]", "O1": "2 V at 1.75 Å (180° apart)", "O2": "2 V at 1.73 and 1.79 Å (152° apart)", "O3, O4 and O5": "1 V at 1.69 Å and 1 Ti at 1.94 to 1.97 Å (V–O–Ti 138 to 154°)"}, "shortest_distances_of_other_pairs_Å": {"Ti–V": 3.4, "V–V": 3.42}, "lowest_mixture_of_other_formulas": [{"formula": "TiV2O7", "space_group": "Pa-3", "share_of_atoms": 0.577, "formation_energy_eV_per_atom": -2.75, "structure_is_from": "the Materials Project"}, {"formula": "V6O13", "space_group": "C2/m", "share_of_atoms": 0.365, "formation_energy_eV_per_atom": -2.591, "structure_is_from": "the Materials Project"}, {"formula": "TiO2", "space_group": "I4_1/amd", "share_of_atoms": 0.058, "formation_energy_eV_per_atom": -3.326, "structure_is_from": "the Materials Project"}], "energy_above_that_mixture_meV_per_atom": 40}, "structure": {"cell": {"a": 14.094, "b": 6.985, "c": 10.095, "beta": 126.3}, "sites": [["Ti", "4c", 0.25, 0.25, 0], ["V", "4e", 0, 0.4727, 0.25], ["V", "8f", 0.1224, 0.099, 0.1808], ["O", "4a", 0, 0, 0], ["O", "8f", 0.0696, 0.3266, 0.193], ["O", "8f", 0.1035, 0.3869, 0.9069], ["O", "8f", 0.1634, 0.0392, 0.844], ["O", "8f", 0.2306, 0.1296, 0.1578]], "relaxed_in": "r²SCAN", "before_relaxation": {"source": "a calculated one from the Alexandria database", "space_group": "Cc", "cell": {"a": 14.459, "b": 7.084, "c": 10.362, "beta": 126.48}, "sites": [["Ti", "4a", 0, 0.2449, 0], ["V", "4a", 0.1202, 0.4047, 0.8118], ["V", "4a", 0.2527, 0.0291, 0.7519], ["V", "4a", 0.3666, 0.3978, 0.6735], ["O", "4a", 0.0182, 0.3506, 0.8445], ["O", "4a", 0.0791, 0.4485, 0.1484], ["O", "4a", 0.1399, 0.0982, 0.0933], ["O", "4a", 0.1959, 0.1858, 0.8168], ["O", "4a", 0.2427, 0.491, 0.502], ["O", "4a", 0.3267, 0.1627, 0.6939], ["O", "4a", 0.3503, 0.1234, 0.4001], ["O", "4a", 0.4109, 0.4694, 0.338], ["O", "4a", 0.4724, 0.3818, 0.6461]]}}, "notes_on_the_results": {"notes": ["The crystal's relaxation began in space group Cc with 26 atoms in the primitive cell, and ended within 0.03 Å of the higher symmetry of space group C2/c.", "Through its 6 O, Ti shares corners with 6 V. Through its 4 O, each V shares corners with 2 Ti and 2 V (V–O–V 152 to 180°).", "The TiO₂ in the mixture lies 14 meV per atom below its usual form, which is in space group P4_2/mnm (COD 9001681).", "Its Fermi level lies about 0.5 eV above a gap of about 2.2 eV, with 2 electrons between them for every 26 atoms."]}, "run_times": {"relaxation_and_ground_state": ["The learned potential PET-OMat, first guess at the structure, which DFT may not use (26 atoms): 12 s on 4 vCPUs (AMD EPYC).", "r²SCAN single point, 18 runs: from 12 s (26 atoms, 72 k-points, light settings) to 8.5 min (104 atoms, 64 k-points, spin-polarised) on 16 vCPUs (AMD EPYC), summing to 22 min.", "r²SCAN relaxation, 8 runs: from 47 s (26 atoms, 48 k-points, spin-polarised, 8 steps) to 22 min (104 atoms, 30 k-points, spin-polarised, 16 steps) on 16 vCPUs (AMD EPYC), summing to 35 min.", "r²SCAN single point with band energies, 2 runs (26 atoms, 256 k-points, spin-polarised): 86 s (bands at 41 k-points) and 1.9 min (bands at 185 k-points) on 16 vCPUs (AMD EPYC).", "Together these used 16 vCPU-hours."]}}